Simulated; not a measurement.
{"formula": "C13H13ClFNO6", "space_group": "P2_1", "property": "electric field gradients and quadrupole couplings", "method": {"name": "r²SCAN+rVV10", "program": "dft", "known_error": "In our tests on 74 crystals, 83 quadrupole couplings of various elements lay typically 10% from the measured ones, and within 25% four times in five, though small ones can be far off."}, "notes": ["The gradients are for atoms at rest. Vzz is the tensor's principal value of largest size. A coupling is the size of eQVzz/h, for the isotope's tabulated quadrupole moment Q (Stone, IAEA, INDC(NDS)-0833, 2021). A site's number counts its element's sites in the structure's order.", "Our tests had no ²H, and no ¹⁴N in a molecule. Where water or a CH₃, NH₃ or NH₄ group turns, a measured coupling is an average, and can be far smaller.", "The remaining notes are on the crystal's structure and ground state.", "In a crystal of molecules, the gap in r²SCAN+rVV10 was typically 35 to 45% narrower than by G₀W₀ in our tests."], "caution": "Some of these results are doubtful; see the notes after them.", "structure": {"cell": {"a": 9.027, "b": 7.311, "c": 11.208, "beta": 111.8}, "sites": [["C", "2a", 0.0182, 0.0036, 0.4997], ["C", "2a", 0.0353, 0.4777, 0.6322], ["C", "2a", 0.0308, 0.3128, 0.0973], ["C", "2a", 0.0896, 0.5, 0.4385], ["C", "2a", 0.1971, 0.4516, 0.7016], ["C", "2a", 0.2511, 0.4754, 0.5089], ["C", "2a", 0.2661, 0.1399, 0.1753], ["C", "2a", 0.3092, 0.4535, 0.6424], ["C", "2a", 0.3521, 0.9142, 0.8637], ["C", "2a", 0.4297, 0.1228, 0.2849], ["C", "2a", 0.4382, 0.7818, 0.3279], ["C", "2a", 0.4674, 0.7838, 0.7264], ["C", "2a", 0.4865, 0.4405, 0.7189], ["H", "2a", 0.0069, 0.943, 0.8775], ["H", "2a", 0.0539, 0.704, 0.908], ["H", "2a", 0.0476, 0.9747, 0.3187], ["H", "2a", 0.0472, 0.3233, 0.0062], ["H", "2a", 0.0491, 0.5192, 0.3356], ["H", "2a", 0.1444, 0.0239, 0.5532], ["H", "2a", 0.2379, 0.917, 0.7831], ["H", "2a", 0.3348, 0.4731, 0.4602], ["H", "2a", 0.3371, 0.8702, 0.9509], ["H", "2a", 0.4096, 0.0476, 0.8769], ["H", "2a", 0.4001, 0.8195, 0.406], ["H", "2a", 0.4792, 0.1672, 0.6446], ["H", "2a", 0.5046, 0.4165, 0.8194], ["O", "2a", 0.1633, 0.7337, 0.2265], ["O", "2a", 0.1826, 0.2731, 0.1996], ["O", "2a", 0.2263, 0.0482, 0.079], ["O", "2a", 0.3172, 0.6293, 0.1333], ["O", "2a", 0.4075, 0.8931, 0.6415], ["O", "2a", 0.4548, 0.7789, 0.8399], ["N", "2a", 0.2943, 0.7097, 0.2206], ["Cl", "2a", 0.256, 0.4147, 0.8665], ["F", "2a", 0.4101, 0.1415, 0.4007]], "relaxed_in": "r²SCAN+rVV10", "starting_structure": "a measured one from the Crystallography Open Database"}, "values": {"sites": {"C1": {"Vzz_1e21_V_per_m2": 3.25, "asymmetry": 0.08}, "C2": {"Vzz_1e21_V_per_m2": 2.63, "asymmetry": 0.35}, "C3": {"Vzz_1e21_V_per_m2": 5.59, "asymmetry": 0.06}, "C4": {"Vzz_1e21_V_per_m2": 2.99, "asymmetry": 0.09}, "C5": {"Vzz_1e21_V_per_m2": -3.44, "asymmetry": 0.81}, "C6": {"Vzz_1e21_V_per_m2": 2.8, "asymmetry": 0.24}, "C7": {"Vzz_1e21_V_per_m2": 3.1, "asymmetry": 0.88}, "C8": {"Vzz_1e21_V_per_m2": 1.6, "asymmetry": 0.83}, "C9": {"Vzz_1e21_V_per_m2": 5.48, "asymmetry": 0.09}, "C10": {"Vzz_1e21_V_per_m2": 4.63, "asymmetry": 0.06}, "C11": {"Vzz_1e21_V_per_m2": 4.08, "asymmetry": 0.51}, "C12": {"Vzz_1e21_V_per_m2": 3.23, "asymmetry": 0.84}, "C13": {"Vzz_1e21_V_per_m2": -1.63, "asymmetry": 0.57}, "H1": {"Vzz_1e21_V_per_m2": 2.81, "asymmetry": 0.09, "isotope": "2H", "quadrupole_coupling_size_MHz": 0.194, "highest_NQR_line_MHz": 0.15}, "H2": {"Vzz_1e21_V_per_m2": 2.72, "asymmetry": 0.1, "isotope": "2H", "quadrupole_coupling_size_MHz": 0.188, "highest_NQR_line_MHz": 0.145}, "H3": {"Vzz_1e21_V_per_m2": 2.89, "asymmetry": 0.07, "isotope": "2H", "quadrupole_coupling_size_MHz": 0.2, "highest_NQR_line_MHz": 0.154}, "H4": {"Vzz_1e21_V_per_m2": 2.74, "asymmetry": 0.1, "isotope": "2H", "quadrupole_coupling_size_MHz": 0.19, "highest_NQR_line_MHz": 0.147}, "H5": {"Vzz_1e21_V_per_m2": 2.92, "asymmetry": 0.07, "isotope": "2H", "quadrupole_coupling_size_MHz": 0.202, "highest_NQR_line_MHz": 0.155}, "H6": {"Vzz_1e21_V_per_m2": 2.83, "asymmetry": 0.07, "isotope": "2H", "quadrupole_coupling_size_MHz": 0.196, "highest_NQR_line_MHz": 0.15}, "H7": {"Vzz_1e21_V_per_m2": 2.76, "asymmetry": 0.1, "isotope": "2H", "quadrupole_coupling_size_MHz": 0.191, "highest_NQR_line_MHz": 0.148}, "H8": {"Vzz_1e21_V_per_m2": 2.86, "asymmetry": 0.08, "isotope": "2H", "quadrupole_coupling_size_MHz": 0.197, "highest_NQR_line_MHz": 0.152}, "H9": {"Vzz_1e21_V_per_m2": 2.78, "asymmetry": 0.08, "isotope": "2H", "quadrupole_coupling_size_MHz": 0.192, "highest_NQR_line_MHz": 0.148}, "H10": {"Vzz_1e21_V_per_m2": 2.74, "asymmetry": 0.08, "isotope": "2H", "quadrupole_coupling_size_MHz": 0.189, "highest_NQR_line_MHz": 0.146}, "H11": {"Vzz_1e21_V_per_m2": 2.63, "asymmetry": 0.07, "isotope": "2H", "quadrupole_coupling_size_MHz": 0.182, "highest_NQR_line_MHz": 0.14}, "H12": {"Vzz_1e21_V_per_m2": 2.59, "asymmetry": 0.07, "isotope": "2H", "quadrupole_coupling_size_MHz": 0.179, "highest_NQR_line_MHz": 0.137}, "H13": {"Vzz_1e21_V_per_m2": 2.62, "asymmetry": 0.01, "isotope": "2H", "quadrupole_coupling_size_MHz": 0.181, "highest_NQR_line_MHz": 0.136}, "O1": {"Vzz_1e21_V_per_m2": -23.0, "asymmetry": 0.54, "isotope": "17O", "quadrupole_coupling_size_MHz": 14.2, "highest_NQR_line_MHz": 4.06}, "O2": {"Vzz_1e21_V_per_m2": 15.0, "asymmetry": 0.29, "isotope": "17O", "quadrupole_coupling_size_MHz": 9.27, "highest_NQR_line_MHz": 2.74}, "O3": {"Vzz_1e21_V_per_m2": -14.8, "asymmetry": 0.06, "isotope": "17O", "quadrupole_coupling_size_MHz": 9.18, "highest_NQR_line_MHz": 2.75}, "O4": {"Vzz_1e21_V_per_m2": -22.3, "asymmetry": 0.6, "isotope": "17O", "quadrupole_coupling_size_MHz": 13.8, "highest_NQR_line_MHz": 3.9}, "O5": {"Vzz_1e21_V_per_m2": -14.2, "asymmetry": 0.01, "isotope": "17O", "quadrupole_coupling_size_MHz": 8.79, "highest_NQR_line_MHz": 2.64}, "O6": {"Vzz_1e21_V_per_m2": 15.2, "asymmetry": 0.32, "isotope": "17O", "quadrupole_coupling_size_MHz": 9.44, "highest_NQR_line_MHz": 2.78}, "N": {"Vzz_1e21_V_per_m2": -3.09, "asymmetry": 0.11, "isotope": "14N", "quadrupole_coupling_size_MHz": 1.52, "highest_NQR_line_MHz": 1.19}, "Cl": {"Vzz_1e21_V_per_m2": 34.9, "asymmetry": 0.1, "Vzz_axis": "towards a neighbouring C", "isotope": "35Cl", "quadrupole_coupling_size_MHz": 68.9, "highest_NQR_line_MHz": 34.5}, "F": {"Vzz_1e21_V_per_m2": 29.3, "asymmetry": 0.01}}}, "ground_state": {"method": "r²SCAN+rVV10", "program": "dft", "energy_above_hull_meV_per_atom": 355, "magnetic_order": "none"}, "notes_on_the_results": {"notes": ["Among the atoms of Cl, Vzz lies along 2 different directions.", "By Löwdin's projections, Cl's p orbital along the axis of Vzz holds 1.28 electrons, and the two across it 1.93 each on average. These counts move charge from anions to cations, so they compare only between sites with like neighbours, and to about 0.03 electron. In our tests such counts followed large changes of a gradient, but not always those of about 10%.", "Where the asymmetry is near 1, Vzz's sign and axis say little.", "The remaining notes are on the crystal's structure and ground state.", "Its volume ends 6% smaller than in the measured structure from which it began. The calculation leaves out thermal and zero-point expansion."]}, "run_times": {"this_property": ["r²SCAN+rVV10 single point with electric field gradients (70 atoms, 64 k-points): 61 s on 16 vCPUs (Intel Xeon).", "r²SCAN+rVV10 single point (70 atoms, 64 k-points): 78 s on 16 vCPUs (Intel Xeon).", "Together these used 37 vCPU-minutes."]}}